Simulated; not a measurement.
{"formula": "C2H6O2", "space_group": "P2_12_12_1", "property": "point defect", "of": {"defect": "S on O's site", "site": ["O", "4a", 0.2318, 0.5056, 0.6502]}, "method": {"name": "r²SCAN+rVV10 supercell at one k-point, searched from several starting structures in PBEsol, corrected for its size, and set against HSE06's band edges", "program": "VASP 6.6.1, with our DFT code for the band edges and the permittivity, and pydefect 0.10.1 for the correction"}, "notes": ["Charges from +2 to −2 were calculated, in a supercell of 160 atoms whose images lie 11.3 Å apart. There, at one mean-value k-point, away from Γ, VASP relaxed 17 defect structures with PBEsol, and then, with r²SCAN+rVV10, the best at each charge that the defect held. A relaxation stops, often at its first step in the second functional, once it is predicted to gain under 4 meV more in the first or 8 meV in the second, and that gain is counted. One that runs out of steps may have up to 50 meV left. The size correction (after Kumagai and Oba) uses a static permittivity of 2.9 to 3.4 by axis. Of two sites it is on the one that is lowest at a charge of 0, by 0.03 eV in PBEsol. Its other charges were started only there, and on another site its levels may differ.", "An electron that might trap itself beside it wasn't sought. Only the nearest neighbours are listed, so longer bonds may be left out.", "The remaining notes are on the crystal's structure and ground state.", "In a crystal of molecules, the gap in r²SCAN+rVV10 was typically 35 to 45% narrower than by G₀W₀ in our tests."], "caution": "Some of these results are doubtful; see the notes after them.", "values": {"stable_charges": null, "transition_levels": null, "formation_energy_with_fermi_level_at_valence_band_top_eV": null, "formation_energy_with_fermi_level_in_mid_gap_eV": null}, "structure": {"cell": {"a": 4.803, "b": 6.724, "c": 9.124}, "sites": [["C", "4a", 0.0257, -0.0099, 0.3712], ["C", "4a", 0.1009, 0.9786, 0.5315], ["H", "4a", 0.0122, 0.8437, 0.5798], ["H", "4a", 0.0934, 0.6014, 0.8026], ["H", "4a", 0.1069, 0.8591, 0.3144], ["H", "4a", 0.122, 0.1219, 0.3224], ["H", "4a", 0.1612, 0.3726, 0.6228], ["H", "4a", 0.1717, 0.0289, 0.0421], ["O", "4a", 0.0054, 0.649, 0.894], ["O", "4a", 0.2318, 0.5056, 0.6502]], "relaxed_in": "r²SCAN+rVV10", "starting_structure": "a measured one from the Crystallography Open Database"}, "ground_state": {"method": "r²SCAN+rVV10", "program": "our DFT code", "energy_above_hull_meV_per_atom": 157, "magnetic_order": "none"}, "notes_on_the_results": {"notes": ["The band edges are HSE06's, by our DFT code, 7.4 eV apart. Aligned by the mean electrostatic potential, HSE06's valence-band top lies 0.82 eV below r²SCAN+rVV10's, and its conduction-band bottom 0.51 eV above r²SCAN+rVV10's, whose gap is 6.11 eV with the supercell's settings. Unless it is said below, a deep level stays put while those edges move, so its depth changes by that edge's shift.", "The defect's levels aren't settled, since at a charge of 0 the whole cell rearranged. Started from the same rearrangement, the perfect supercell gains nothing that matters in PBEsol, so the rearrangement is the defect's own, and reaches too far for this cell.", "The study goes on without counting those runs of the defect, so none of the numbers below is settled. As the Fermi level rises through the gap, the defect's charge goes from +2 to 0, then −2. (+2/0) lies 1.54 eV above the valence-band top and 5.90 eV below the conduction-band bottom. It takes more than one electron at once (negative U), and there the charge +1 lies 0.29 eV higher. (0/−2) lies 5.54 eV above the valence-band top and 1.90 eV below the conduction-band bottom. It takes more than one electron at once (negative U), and there the charge −1 lies 1.29 eV higher.", "At a charge of 0, it has 1 H at 1.37 Å, where O had 1 H at 0.99 Å, and lies 0.3 Å off the site. At a charge of +2, it has 1 H at 1.35 Å, where O had 1 H at 0.99 Å (of which 1 H is now 2.11 Å away), and one H atom has moved 1.6 Å towards the defect's site. At a charge of −2, it has 1 C at 1.81 Å and 1 H at 1.91 Å, where O had 2 H at 0.99 to 1.67 Å and 1 C at 1.43 Å (of which 1 H is now 2.65 Å away), and lies 0.3 Å off the site, and 2 H atoms have moved 1.7 to 2.3 Å off their sites.", "Formation energy, not settled: 0.04 eV with the Fermi level in mid-gap (−3.04 eV at the valence-band top and −3.75 eV at the conduction-band bottom), with chemical potentials, counted from the elements at 0 K, of 0.00 eV for S and −2.56 eV for O, in equilibrium with elemental C, elemental S, solid CH₄ from the Materials Project and solid H₂O from the Materials Project. By these energies the crystal can't form from H₂ and O₂ at 1000 K and 1 bar (−0.71 eV for H and −1.10 eV for O), so, of the growths that its competing phases allow, the one that needs the least of those gases is taken, whether or not it is the best. Where the energy is below zero, the defect would form until it had moved the Fermi level. These energies put the crystal 157 meV per atom above its competing phases of other formulas, so it is taken as level with them, which narrows the chemical potentials' range or fixes them.", "At a charge of +2 the defect can capture an electron from the conduction-band bottom, which frees 5.61 eV. Its luminescence isn't settled, since its levels aren't, so these numbers are only for information. The atoms then move, by 5.1 amu^½ Å in mass-weighted distance, and give 2.00 eV to phonons, so the emission peaks at 3.61 eV. Of that relaxation, 0.03 eV is the correction for the cell's size, mostly for the ions' polarisation beyond it. The motion and its forces are only those within the cell. By the forces that set off that motion, the phonons' mean energy is 99 meV, and so the Huang–Rhys factor is 20. That makes the band 1.05 eV wide at half its height in the cold, and 1.07 eV at 300 K. The two states' parabolas cross 1.6 eV up, which is the classical barrier to capture without light. Any error in HSE06's gap passes into these energies. This capture is at the level (+2/+1), 1.83 eV above the valence-band top and 5.61 eV below the conduction-band bottom. That isn't among the levels above, since the state at a charge of +1 misses being stable by 0.29 eV where it comes nearest. In that state, with one unpaired electron and 75% of the atoms' spin on one S, it has 1 C at 1.75 Å and 2 H at 2.13 Å, where O had 2 H at 0.99 to 1.67 Å and 1 C at 1.43 Å, and lies 0.3 Å off the site, and one H atom has moved 1.1 Å away from the defect's site.", "At a charge of 0 at least one starting structure didn't settle, or rearranged the whole cell, and is left out.", "The test by which the rearrangement is called the defect's own counts from a perfect supercell that had already rearranged with no defect. By PBEsol, that cell's atoms had moved by 0.24 Å in the root mean square, and it had fallen by 1.03 eV (6 meV per atom). So at the search's rough settings the crystal itself isn't stable, and the rearrangement may not be the defect's own.", "The remaining notes are on the crystal's structure and ground state.", "Its volume ends 8% smaller than in the measured structure from which it began. The calculation leaves out thermal and zero-point expansion."], "on_the_method": {"known_error": "This sort of defect wasn't checked systematically, but donors' levels deeper than 0.1 eV were 0.4 eV from measured ones on average, and anion vacancies' 0.6 eV; formation energies were 0.5 eV off for Schottky and Frenkel pairs, nearly all in halides, and a like calculation of neutral oxygen vacancies was 0.8 eV off."}}, "run_times": {"this_property": ["Our DFT code, r²SCAN single point (40 atoms, 36 k-points): 8 s on 4 vCPUs (Intel Xeon).", "Our DFT code, r²SCAN single point (40 atoms, 120 k-points): 8 s on 16 vCPUs (AMD EPYC).", "Our DFT code, r²SCAN single point with band energies, 2 runs (40 atoms): 10 s (90 k-points, bands at 4 k-points) and 13 s (36 k-points, bands at 69 k-points) on 16 vCPUs.", "Our DFT code, r²SCAN single point with band energies (40 atoms, 36 k-points, bands at 10 k-points): 17 s on 4 vCPUs (Intel Xeon).", "Our DFT code, HSE06 single point with band energies (40 atoms, 16 k-points, bands at 1 k-point): 62 s on 16 vCPUs (Intel Xeon).", "Our DFT code, r²SCAN DFPT Γ-point phonons, permittivity and Born charges with their ground state (40 atoms, 36 k-points, further k-points of its own for the field's response): 67 s on 16 vCPUs (Intel Xeon).", "pydefect, finite-size charge corrections, 24 runs: 1 to 3 s each on 4 vCPUs, summing to 55 s.", "Its runs, timed or not, include those on the perfect crystal, and any on an element, but not those behind its hull of competing phases."]}}